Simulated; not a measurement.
{"formula": "CdF2", "space_group": "Fm-3m", "property": "sound speeds, the Debye temperature, and rough estimates of the thermal conductivity", "method": {"name": "Christoffel's equation for sound, starting from the crystal as relaxed in vdW-DF2", "program": "VASP 6.6.1", "run_in": "vdW-DF2", "by_quantity": ["Debye temperature, longitudinal speed of sound, transverse speed of sound: vdW-DF2, from the elastic constants"], "in_general": "The elastic constants, from strained cells in the ground state's own method, give the speeds and the Debye temperature. Cahill's model gives the conductivity of a glass, and Slack's formula a rough one for the crystal, with no scattering calculated and the anharmonicity guessed from Poisson's ratio. In our test on 51 measured crystals, with r²SCAN's elastic constants, Slack's was typically off by a factor of 2.6, either way. The ground state's own program gives the stresses. Our own scripts fit the elastic constants to them, and apply the published formulas."}, "values": {"longitudinal_sound_speed_of_a_polycrystal_in_km/s": 4.66, "shear_sound_speed_of_a_polycrystal_in_km/s": 2.13, "Debye_mean_of_the_sound_speeds_in_km/s": 2.34, "highest_sound_speed_in_any_direction_in_km/s": 5.18, "lowest_sound_speed_in_any_direction_in_km/s": 1.7, "acoustic_impedance_of_a_polycrystal_in_MRayl": 27.3, "Debye_temperature_from_the_elastic_constants_in_K": 287, "least_lattice_thermal_conductivity_at_300_K_by_Cahill's_model_in_W/(m_K)": 0.77, "lattice_thermal_conductivity_at_300_K_by_Slack's_formula_in_W/(m_K)": 2.6}, "structure": {"cell": {"a": 5.547}, "sites": [["Cd", "4a", 0, 0, 0], ["F", "8c", 0.25, 0.25, 0.25]], "relaxed_in": "vdW-DF2", "starting_structure": "a measured one from the Crystallography Open Database"}, "notes_on_the_results": {"notes": ["Sound, from the elastic constants by VASP's vdW-DF2: in a polycrystal 4.66 km/s lengthwise and 2.13 in shear, from a bulk modulus of 91.7 GPa, a shear modulus of 26.4 GPa and a density of 5.85 g/cm³. Its acoustic impedance is 27.3 MRayl.", "The three waves' speeds in km/s are 5.18, 1.70 and 1.70 along a. Over all directions they range from 1.70 to 5.18.", "Debye temperature: 287 K, from a mean speed of 2.34 km/s, which is over the single crystal's directions and weights the slowest waves most.", "Cahill's model gives 0.77 W/(m K) at 300 K for the conductivity that its lattice would have as a glass, which is roughly the least that it could have.", "Slack's formula gives 2.6 W/(m K) at 300 K, for 3 atoms in the primitive cell and a Grüneisen parameter of 2.29, which is only guessed from Poisson's ratio, 0.37. No scattering of phonons was calculated."]}, "run_times": {"this_calculation": ["The learned potential PET-OMat, finite-difference Hessian to precondition DFT's relaxation, 2 runs (3 atoms): 10 to 11 s each on 4 vCPUs (AMD EPYC).", "VASP, vdW-DF2 relaxation in a fixed cell for the elastic constants, 2 runs (3 atoms, 432 k-points, 2 steps): 41 s each on 16 vCPUs (AMD EPYC).", "Together these used 23 vCPU-minutes."]}}